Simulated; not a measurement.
{"formula": "MgZr5In3", "space_group": "P6_3/mcm", "property": "orbital make-up of the electronic states", "method": {"name": "r²SCAN, with Löwdin's projections of the states", "program": "our DFT code", "known_error": "In our tests on 61 crystals, our DFT code and VASP agreed within 0.05 eV on a centre and 1 point on a share nine times in ten, but another choice of orbitals often changes a share by 10 to 60% of itself, and typically moves a centre by 0.1 eV, or by 0.3 for an early metal's d and 0.7 for a metal's p."}, "notes": ["Our DFT code projects the states on free atoms' orbitals, made orthogonal by Löwdin's method, and our own script averages over energy, so counts and shares are approximate.", "A shell's centre is the mean energy of the middle 80% of its filled states, over all its element's atoms, and its marks are the means around their 10% and 90% points. Its count includes its share of the bonds, so a formally empty shell has one too.", "Energies are from the Fermi level, and states are counted down to −17 eV. A shell may have gaps between its marks, so its centre is a mean and needn't be a level. Weight in a distant band can pull a mark far out, and the centre too.", "Densities of states are of both spins, and are converged to about 5%, except beside narrow peaks and in dips. Those at the Fermi level are averaged over about 0.1 eV, so beside a steep edge they take in its tail.", "The rest of the states lies in shells that aren't named, such as most elements' outer s, or in no orbital, as between the atoms. Most metals' empty p shells aren't projected on, so their neighbours' counts and shares take in part of that weight.", "These states are calculated without spin–orbit coupling, which would split In 5p."], "structure": {"cell": {"a": 8.754, "c": 6.017}, "sites": [["Mg", "2b", 0, 0, 0], ["Zr", "4d", "1/3", "2/3", 0], ["Zr", "6g", 0.3223, 0, 0.25], ["In", "6g", 0.6542, 0, 0.25]], "relaxed_in": "r²SCAN", "starting_structure": "a calculated one from the Alexandria database"}, "values": {"filled_shells": {"Zr 4d": {"electrons_per_atom": 3.1, "centre_eV": -1.37, "lower_mark_eV": -4.2, "upper_mark_eV": -0.2}, "In 5s": {"electrons_per_atom": 1.2, "centre_eV": -5.99, "lower_mark_eV": -7.1, "upper_mark_eV": -3.9}, "In 5p": {"electrons_per_atom": 2.5, "centre_eV": -2.14, "lower_mark_eV": -4.3, "upper_mark_eV": -0.9}}, "states_at_the_fermi_level_per_eV_per_atom": 0.74, "mean_states_per_eV_per_atom_in_ranges_from_the_fermi_level": {"−1.5 to 0 eV": 0.95, "−0.3 to 0 eV": 0.97, "0 to 0.3 eV": 0.53, "0 to 1.5 eV": 0.69}, "shares_at_the_fermi_level_percent": {"Zr 4d": 85, "In 5p": 8, "In 5s": 1, "the rest": 7}, "states_at_the_fermi_level_per_eV_per_atom_of_its_element": {"Zr 4d": 1.13, "In 5s": 0.014, "In 5p": 0.17}}, "ground_state": {"method": "r²SCAN", "program": "our DFT code", "energy_above_hull_meV_per_atom": 8, "magnetic_order": "none"}, "notes_on_the_results": {"notes": ["Within 1.5 eV of the Fermi level the density of states, per eV and atom and averaged over about 0.1 eV, is highest (1.37) at −1.25 eV. It stays above half of that from −2.12 to −0.98 eV, which reaches beyond those 1.5 eV. Within 1.5 eV of the Fermi level it is lowest (0.30) at +0.30 eV."]}, "run_times": {"this_property": ["Our DFT code, r²SCAN single point with density of states (18 atoms, 150 k-points, 891-point k-mesh for the density of states): 54 s on 16 vCPUs (Intel Xeon)."]}}